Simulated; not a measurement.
{"formula": "K2Sc2NpSe6", "space_group": "C2/m", "property": "band gap", "method": {"name": "HSE06, without phonons or spin–orbit coupling", "program": "dft", "known_error": "We have no test on such magnets, and in our tests on four magnetic dioxides of actinides HSE06 missed the measured gap by 0.3 eV on average."}, "notes": ["Whether the gap is direct is judged in the zone of the magnetic cell, which is twice as large as the crystal's primitive cell and folds its bands.", "Spin–orbit coupling, which is left out, splits a partly filled f shell, and may change this gap markedly.", "The remaining notes are on the crystal's structure and ground state.", "A partly filled 5f shell has several states in r²SCAN, and a calculation can end in one that is up to 0.1 eV per atom above the lowest, with another gap and another ranking of the magnetic orders.", "The ground state's moments on neptunium are the spins alone, without the orbital moments that spin–orbit coupling brings. The real moments on neptunium, and their order, may be quite different, or they may vanish.", "r²SCAN puts the filled 5f levels of neptunium too high and the empty ones too low, so the real gap may be much wider than r²SCAN's.", "r²SCAN+rVV10 can choose the wrong magnetic order, or give one to a crystal that really has none."], "caution": "The crystal's structure or ground state is in some doubt; see the notes after the results.", "values": {"band_gap_eV": 2.29, "gap_type": "indirect", "least_direct_gap_eV": 2.42, "band_gap_with_spin_orbit_eV": null}, "structure": {"cell": {"a": 6.885, "b": 11.993, "c": 8.014, "beta": 106.52}, "sites": [["K", "4g", 0, 0.1649, 0], ["Sc", "4h", 0, 0.333, 0.5], ["Np", "2c", 0, 0, 0.5], ["Se", "4i", 0.279, 0, 0.3019], ["Se", "8j", 0.2367, 0.1711, 0.6978]], "relaxed_in": "r²SCAN+rVV10", "starting_structure": "a calculated one from the Alexandria database"}, "ground_state": {"method": "r²SCAN+rVV10", "program": "dft", "energy_above_hull_meV_per_atom": 8, "band_gap_eV": 1.41, "band_gap_with_spin_orbit_eV": 1.27, "magnetic_order": "antiferromagnetic"}, "notes_on_the_results": {"notes": ["HSE06 with spin–orbit coupling isn't set up here for magnets. The change that the coupling makes in r²SCAN+rVV10 would leave a gap of 2.15 eV, but what it does to this partly filled shell there needn't hold in HSE06.", "The remaining notes are on the crystal's structure and ground state.", "The ground state's band edges weren't searched for again with spin–orbit coupling, so its gap with that may be too wide."]}, "run_times": {"this_property": ["HSE06 single point with band energies, 2 runs (22 atoms, 12 k-points, bands at 6 k-points, spin-polarised): 11 to 21 min each on 32 vCPUs (Intel Xeon).", "PBEsol+U single point, 2 runs (22 atoms, 6 k-points, spin-polarised): 17 to 33 s each on 4 vCPUs (AMD EPYC).", "PBEsol+U single point (22 atoms, 6 k-points, spin-polarised): 68 s on 16 vCPUs (AMD EPYC).", "PBEsol+U search for the lowest filling of the orbitals (22 atoms, 6 k-points, spin-polarised, light settings): 3.5 min on 4 vCPUs (AMD EPYC).", "Together these used 18 vCPU-hours."]}}